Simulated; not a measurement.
{"material": "amorphous SiO₂/largely crystalline HfO₂ with an oxide layer of 50% Al and 50% Eu", "family": "dipole layers between amorphous silica and largely crystalline hafnia", "design": {"dopant": "Eu", "codopant": "Al", "share": 50}, "added_cations_1e14_per_cm2": {"Al": 3.63, "Eu": 3.63}, "method": "Learned potentials made this structure. NEP89 quenched the two films, and PET-MAD relaxed them, and then, with every mass set to 25 u, melted the middle of the stack at 5000 K, held it at 3200 K for 4.5 ps, cooled it to 1400 K in 9 ps and then to 100 K, and relaxed it. r²SCAN in VASP at 420 eV (PAW, Γ point, dipole correction) then relaxed it for up to 12 steps, towards 0.12 eV/Å. Atoms tagged 0 stayed where the potentials put them, and those tagged 2 moved as one body. A threshold shift is the vacuum step of a blank, which is the same stack with a layer of HfO₂, less this stack's. The learned potential is poor for open 4f shells, so it melted Y in place of Eu, and only the DFT relaxation tells the two apart. There Eu is trivalent, with its 4f electrons held in the core, so their levels are left out of the gap. Our DFT code has no PAW file of Eu, Gd or Yb with 4f in the core, so VASP calculated these cells. The undoped ones are our DFT code's.", "check_against_measurements": "This method missed its check: for six elements, differences between mean shifts were 0.32 V off, where 0.25 was allowed and predicting no change gives 0.44. That supports a large change's direction, and not its size. The other quantities are unchecked. Measured with Al alone, in other stacks: +40 mV for each 10¹⁴/cm² (Suarez-Segovia et al., IEEE Electron Device Letters), and +0.12 V for 0.56 nm of its oxide (Zheng et al., IEEE Transactions on Electron Devices, 2022). No measured shift was compared for Eu.", "limits": "There is no silicon channel, gate metal or fixed charge, and the layer was put at the interface by hand. The potentials have no explicit long-range electrostatics. PET-MAD's energies favour large dipoles more than r²SCAN's do, so it probably exaggerates differences between layers. The slab's free faces can set its gap. The melt's height is fixed by an assumed volume for each oxide, which the added thickness mostly repeats.", "note": "This is one small glass. Its step scatters from glass to glass by 0.6 to 1.2 V, depending on the layer, so only the mean of many is a prediction. A state's shares are of its weight inside VASP's PAW spheres, and another division would give other shares.", "zero_of_the_shifts": "The blank only adds HfO₂ to HfO₂, which should shift nothing, yet its vacuum step lies 0.26 ± 0.05 V from that of the stack with no layer, for an unknown cause. So the zero of these shifts is unsure by about that much, and those from the blank were mostly more negative than the measured ones. This layer's mean shift is negative from the blank and positive from the stack with no layer, so the calculation doesn't show which way it moves a threshold.", "threshold_shift_of_all_cells_V": {"mean": -0.202, "standard_error": 0.072, "cells": 128, "mean_from_the_stack_with_no_layer": 0.062}, "r2SCAN": {"vacuum_step_hafnia_less_silica_eV": -0.858, "slab_gap_eV": 4.364, "highest_filled_state_shares": {"O": 0.78, "Si": 0.0, "Hf": 0.01, "Al": 0.0, "Eu": 0.2}, "lowest_empty_state_shares": {"O": 0.14, "Si": 0.0, "Hf": 0.85, "Al": 0.01, "Eu": 0.0}, "threshold_shift_V": 0.062, "largest_force_left_eV_per_angstrom": 0.537, "dopants": {"Al": {"effective_coordination_number": 4.32, "oxygen_bond_angstrom": 1.801, "share_of_its_oxygens_on_Si": 0.41, "share_of_its_oxygens_on_Hf": 0.65}, "Eu": {"effective_coordination_number": 5.15, "oxygen_bond_angstrom": 2.31, "share_of_its_oxygens_on_Si": 0.65, "share_of_its_oxygens_on_Hf": 0.45}}, "Si_O_Si_bridges": 40, "oxygens_on_one_Si": 16, "O_O_bonds": 0}, "structure_from_the_learned_potentials": {"cell_angstrom": [10.5, 10.5, 29.0], "elements": "O Si O O Si O O O Si O O O Si Si O O Si O O Si Si Si O O O O O O O Si Si O O Si O Si Si O Si O O O O O O O Si O O Si O Si O Si O Si O O O Si O O O Si O O Si Si O O O O O O Hf O O Hf O Hf O Hf O O Hf O O O O O O Hf O O Hf Hf O O Hf O Hf O O O O O O Hf Hf Hf O Hf O Hf Hf O Hf O O O O Hf O O O Hf Hf O O Hf O O O Hf O O Hf O O O Hf O O O O O Al O O Eu Eu Al O Al Eu O O O O O O Al Eu O", "tags": "11101001111001111000000001101101110011010000100011111010011010010000101122212222121121212211212111112211211111222112112211221221122212111222122111111111111111111111", "positions_angstrom": [[9.635, 1.652, 13.96], [9.534, 0.105, 13.857], [5.982, 6.195, 9.246], [5.727, 4.44, 7.44], [2.84, 8.366, 10.864], [9.86, 3.636, 6.041], [4.069, 10.345, 7.779], [7.497, 8.261, 10.764], [8.407, 9.727, 16.543], [6.954, 3.894, 9.845], [9.647, 7.543, 12.64], [3.89, 1.062, 5.437], [5.192, 7.603, 6.225], [5.8, 1.212, 11.265], [1.138, 5.652, 10.706], [3.224, 5.771, 9.221], [1.71, 6.372, 9.355], [2.062, 2.992, 5.789], [9.553, 6.292, 6.199], [6.739, 4.906, 8.598], [4.602, 10.347, 6.234], [10.162, 10.208, 6.666], [0.714, 2.523, 7.977], [4.682, 3.587, 5.352], [3.867, 2.398, 7.695], [0.252, 9.838, 12.999], [2.113, 1.816, 12.281], [0.279, 1.008, 5.869], [8.913, 2.247, 9.29], [8.488, 8.662, 9.528], [3.622, 2.554, 6.076], [1.767, 7.975, 9.722], [4.714, 2.09, 12.019], [9.67, 8.982, 12.022], [6.201, 0.14, 6.401], [4.479, 6.776, 9.068], [3.383, 7.513, 16.071], [0.558, 1.267, 10.434], [4.22, 1.172, 8.721], [2.971, 1.27, 9.719], [7.399, 4.626, 5.464], [4.439, 8.884, 5.527], [8.222, 4.952, 7.912], [5.248, 6.187, 5.43], [5.53, 1.127, 9.639], [1.017, 6.368, 7.906], [5.783, 4.693, 5.848], [9.318, 7.638, 8.534], [0.995, 5.652, 13.428], [1.96, 5.839, 12.145], [2.609, 9.879, 11.409], [2.076, 0.905, 10.971], [7.368, 0.427, 16.465], [8.778, 4.847, 6.365], [5.666, 10.248, 12.026], [7.301, 9.563, 6.904], [8.658, 9.953, 6.125], [5.95, 3.154, 17.499], [2.546, 7.403, 12.168], [10.303, 7.266, 7.29], [7.308, 1.781, 11.359], [10.142, 0.188, 8.221], [4.367, 7.405, 7.595], [8.107, 2.956, 10.536], [7.586, 9.566, 8.507], [0.325, 8.695, 6.636], [10.347, 1.604, 8.988], [0.586, 2.57, 6.361], [9.164, 3.646, 11.502], [6.732, 8.081, 6.502], [9.711, 9.314, 10.455], [4.289, 7.959, 10.229], [8.784, 9.427, 21.633], [5.284, 6.704, 21.832], [1.785, 8.178, 23.218], [8.794, 2.224, 18.116], [3.526, 1.782, 23.642], [0.031, 0.342, 22.112], [5.277, 4.175, 21.636], [0.031, 5.591, 22.119], [8.538, 7.62, 18.958], [5.286, 8.178, 23.223], [3.54, 5.38, 20.01], [1.352, 2.606, 17.543], [7.032, 0.34, 22.119], [0.044, 10.48, 20.001], [7.03, 1.78, 23.647], [3.558, 2.848, 19.201], [0.034, 9.473, 23.585], [1.782, 6.704, 21.83], [4.807, 8.3, 15.792], [8.749, 3.822, 19.556], [1.781, 1.454, 21.826], [0.418, 8.062, 19.315], [8.778, 2.927, 23.223], [2.002, 9.3, 19.525], [3.481, 0.16, 20.079], [6.962, 0.039, 19.796], [3.6, 3.167, 13.259], [6.532, 6.072, 16.059], [1.779, 2.926, 23.219], [7.037, 9.474, 23.595], [1.563, 5.253, 18.131], [3.506, 5.924, 15.701], [3.534, 7.034, 23.642], [5.121, 3.829, 14.311], [0.115, 2.726, 19.814], [5.245, 3.973, 19.49], [0.069, 1.293, 18.379], [7.094, 6.504, 18.139], [0.031, 1.779, 23.643], [3.532, 5.591, 22.117], [8.783, 6.704, 21.831], [3.301, 1.503, 17.246], [1.827, 3.888, 19.515], [8.781, 1.457, 21.83], [10.362, 6.4, 18.278], [6.928, 2.794, 19.815], [3.536, 9.476, 23.594], [0.035, 7.032, 23.646], [3.657, 0.765, 15.406], [6.865, 1.458, 18.165], [5.289, 9.425, 21.637], [5.282, 1.453, 21.833], [6.996, 5.359, 19.901], [8.785, 8.178, 23.22], [7.031, 5.589, 22.12], [10.396, 5.264, 20.019], [3.557, 8.141, 19.974], [3.531, 0.34, 22.116], [7.022, 4.222, 23.597], [1.788, 9.425, 21.632], [1.835, 0.114, 17.936], [5.278, 2.928, 23.222], [4.981, 0.515, 18.017], [8.741, 5.138, 17.969], [5.161, 9.602, 19.547], [8.773, 4.177, 21.639], [7.036, 7.03, 23.648], [1.779, 4.175, 21.636], [5.129, 4.496, 16.13], [0.024, 4.222, 23.593], [3.527, 4.225, 23.594], [6.255, 8.289, 13.702], [9.483, 9.745, 15.25], [7.689, 8.278, 16.408], [6.41, 7.668, 15.33], [5.662, 7.849, 18.688], [2.461, 8.322, 14.978], [0.266, 3.037, 12.766], [0.425, 7.558, 14.422], [6.868, 8.99, 12.232], [8.403, 9.903, 12.774], [4.028, 6.81, 18.895], [4.132, 9.702, 14.145], [0.209, 6.459, 16.251], [1.85, 3.286, 14.299], [2.982, 7.639, 17.626], [5.075, 5.502, 18.098], [3.508, 3.388, 16.525], [3.134, 4.746, 12.177], [9.367, 9.072, 19.589], [1.684, 4.531, 16.031], [9.314, 9.948, 17.892]]}, "structure_after_r2SCAN": {"cell_angstrom": [10.5, 10.5, 29.0], "elements": "O Si O O Si O O O Si O O O Si Si O O Si O O Si Si Si O O O O O O O Si Si O O Si O Si Si O Si O O O O O O O Si O O Si O Si O Si O Si O O O Si O O O Si O O Si Si O O O O O O Hf O O Hf O Hf O Hf O O Hf O O O O O O Hf O O Hf Hf O O Hf O Hf O O O O O O Hf Hf Hf O Hf O Hf Hf O Hf O O O O Hf O O O Hf Hf O O Hf O O O Hf O O Hf O O O Hf O O O O O Al O O Eu Eu Al O Al Eu O O O O O O Al Eu O", "tags": "11101001111001111000000001101101110011010000100011111010011010010000101122212222121121212211212111112211211111222112112211221221122212111222122111111111111111111111", "positions_angstrom": [[9.46, 1.815, 13.649], [9.461, 0.271, 13.613], [5.985, 6.203, 9.227], [5.727, 4.44, 7.44], [2.869, 8.296, 10.869], [9.86, 3.636, 6.041], [4.069, 10.345, 7.779], [7.579, 8.118, 10.673], [8.431, 9.975, 16.311], [6.902, 3.872, 9.811], [9.862, 7.621, 12.371], [3.89, 1.062, 5.437], [5.192, 7.603, 6.225], [5.799, 1.237, 11.305], [1.16, 5.582, 10.726], [3.226, 5.772, 9.237], [1.693, 6.336, 9.375], [2.062, 2.992, 5.789], [9.553, 6.292, 6.199], [6.739, 4.906, 8.598], [4.602, 10.347, 6.234], [10.162, 10.208, 6.666], [0.714, 2.523, 7.977], [4.682, 3.587, 5.352], [3.867, 2.398, 7.695], [0.225, 10.038, 12.787], [2.184, 1.678, 12.358], [0.279, 1.008, 5.869], [8.898, 2.207, 9.312], [8.502, 8.657, 9.476], [3.622, 2.554, 6.076], [1.743, 7.934, 9.772], [4.731, 1.753, 12.42], [9.712, 9.079, 11.849], [6.201, 0.14, 6.401], [4.479, 6.776, 9.068], [3.483, 7.864, 15.774], [0.598, 1.325, 10.447], [4.22, 1.172, 8.721], [2.964, 1.15, 9.721], [7.399, 4.626, 5.464], [4.439, 8.884, 5.527], [8.222, 4.952, 7.912], [5.248, 6.187, 5.43], [5.484, 1.327, 9.686], [1.017, 6.368, 7.906], [5.783, 4.693, 5.848], [9.318, 7.638, 8.534], [1.029, 5.768, 13.47], [2.011, 5.744, 12.175], [2.633, 9.799, 11.452], [2.097, 0.848, 11.012], [7.414, 0.693, 16.169], [8.778, 4.847, 6.365], [5.738, 10.142, 11.735], [7.301, 9.563, 6.904], [8.658, 9.953, 6.125], [5.913, 3.421, 17.171], [2.695, 7.257, 12.123], [10.303, 7.266, 7.29], [7.278, 1.863, 11.408], [10.142, 0.188, 8.221], [4.367, 7.405, 7.595], [8.079, 2.996, 10.523], [7.586, 9.566, 8.507], [0.325, 8.695, 6.636], [10.347, 1.604, 8.988], [0.586, 2.57, 6.361], [9.13, 3.798, 11.377], [6.732, 8.081, 6.502], [9.673, 9.464, 10.309], [4.309, 7.983, 10.188], [8.826, 9.685, 21.285], [5.326, 6.962, 21.484], [1.827, 8.436, 22.87], [8.836, 2.512, 17.773], [3.568, 2.04, 23.294], [0.073, 0.6, 21.764], [5.319, 4.433, 21.288], [0.073, 5.849, 21.771], [8.579, 7.9, 18.698], [5.328, 8.435, 22.874], [3.585, 5.654, 19.685], [1.438, 2.95, 17.379], [7.074, 0.598, 21.771], [0.098, 10.787, 19.677], [7.072, 2.038, 23.299], [3.612, 3.164, 18.797], [0.076, 9.731, 23.237], [1.824, 6.962, 21.482], [4.905, 8.651, 15.546], [8.779, 4.083, 19.229], [1.823, 1.712, 21.478], [0.457, 8.375, 19.059], [8.82, 3.185, 22.875], [2.056, 9.586, 19.181], [3.519, 0.441, 19.729], [6.986, 0.334, 19.45], [3.537, 2.923, 13.685], [6.608, 6.303, 15.83], [1.821, 3.184, 22.871], [7.079, 9.732, 23.247], [1.597, 5.602, 17.864], [3.604, 6.273, 15.398], [3.576, 7.292, 23.294], [5.171, 4.028, 14.049], [0.11, 3.012, 19.523], [5.295, 4.274, 19.159], [0.102, 1.595, 18.092], [7.142, 6.785, 17.868], [0.073, 2.037, 23.295], [3.574, 5.849, 21.769], [8.825, 6.962, 21.483], [3.33, 1.866, 17.045], [1.835, 4.185, 19.178], [8.823, 1.715, 21.482], [10.374, 6.723, 18.057], [6.966, 3.078, 19.45], [3.578, 9.734, 23.245], [0.077, 7.289, 23.298], [3.731, 1.24, 15.072], [6.883, 1.752, 17.827], [5.331, 9.682, 21.289], [5.324, 1.711, 21.485], [7.024, 5.626, 19.59], [8.827, 8.436, 22.872], [7.073, 5.847, 21.772], [10.447, 5.517, 19.708], [3.592, 8.434, 19.661], [3.573, 0.598, 21.768], [7.064, 4.48, 23.248], [1.83, 9.683, 21.284], [1.876, 0.448, 17.606], [5.32, 3.186, 22.873], [5.014, 0.809, 17.692], [8.783, 5.428, 17.697], [5.201, 9.882, 19.215], [8.815, 4.434, 21.29], [7.078, 7.288, 23.299], [1.821, 4.433, 21.288], [5.173, 4.798, 15.791], [0.066, 4.48, 23.245], [3.569, 4.483, 23.246], [6.313, 8.246, 13.469], [9.5, 9.938, 15.026], [7.688, 8.536, 16.221], [6.446, 7.889, 15.128], [5.704, 8.115, 18.415], [2.572, 8.696, 14.694], [0.358, 3.129, 12.533], [0.535, 7.884, 14.234], [6.912, 8.915, 12.039], [8.386, 9.897, 12.607], [4.06, 7.096, 18.586], [4.221, 10.087, 13.742], [0.167, 6.862, 16.089], [1.589, 3.187, 14.362], [3.026, 7.966, 17.324], [5.102, 5.785, 17.794], [3.506, 3.656, 16.002], [2.888, 4.418, 12.324], [9.4, 9.365, 19.319], [1.606, 4.889, 15.716], [9.346, 10.232, 17.638]]}, "run_times": ["melt and quench of 2 cells with the learned potential PET-MAD, 64 runs (164 atoms): 2,429 to 6,359 s each on 4 vCPUs (AMD EPYC, Intel Xeon).", "r²SCAN relaxation in VASP, 128 runs (164 atoms): 1,006 to 4,947 s each on 16 vCPUs (AMD EPYC, Intel Xeon).", "HSE06 single point in VASP, 4 runs (164 atoms): 1,212 to 1,855 s each on 16 vCPUs (AMD EPYC)."]}